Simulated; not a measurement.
{"what": "Modifying a surface, as before an etch: added O, on bare 4H-SiC(11-20)", "coverage": "16 O atoms in the cell, which is 14.9 per nm², or 8 for each (1×1) cell of the unreconstructed face", "series": "The coverage changes, through 1, 4, 8, 16, 24 and 32 in the cell.", "method": "Plane-wave PAW DFT in our DFT code, with a smooth cutoff centred on 570 eV, a Γ-centred 3×3 mesh, a dipole correction, and Gaussian smearing of 0.02 eV, extrapolated to zero. Slabs and gases were relaxed in r²SCAN+rVV10. RPBE, rev-vdW-DF2 and HSE06 are single points on the r²SCAN+rVV10 structures and lattice, and of those only rev-vdW-DF2 has dispersion. The cell keeps the untreated lattice, so a modified layer can be strained. Energies have no zero-point, thermal or spin–orbit terms, and none is a barrier. Each slab's energy had a search for lower electronic states, spin-polarised ones included (a lighter one in HSE06). Each gas is the lowest of a few shapes, in each functional's own lowest spin, which needn't be the measured ground state.", "starting_surface": "C₅₆Si₅₆, over 107.2 Å². The slab was cut from the bulk crystal, with 7 atomic layers and a bare, relaxed back. The lowest 3 are held. The best arrangements from annealing with the learned potential PET-MAD-S were at most 0.01 eV lower in DFT.", "search": "Basin hopping with short anneals, on the learned potentials PET-MAD-XS and PET-MAD-S (1.6), which have no spin, tried 18,012 structures, with the added atoms on the surface, in its bonds and beneath it. From the lowest, 200 more were tried on another learned potential. The lowest structures at a neighbouring coverage (after a further search) and with other added elements were also tried here, first on a learned potential. The surface's own atoms could move, but none was added or lost. A structure didn't count if a molecule had come off, if two like added atoms had bonded, if one lay among the held atoms, or if it stood over 6 Å above the starting top. DFT calculated 17 of them and relaxed 2, with PET-MAD-S choosing the optimiser's steps. DFT ranked them without spin, apart from the few that had a search for lower states, and then tried 8 of the others again with spin. The lowest in this cell needn't be the real surface's form, nor one that it can reach.", "known_errors": "This kind's check against measurements passed for structures, and missed for energies and levels. In r²SCAN+rVV10, 25 bond lengths of adatoms on metals, Si and Ge were off by a mean 1.3% (0.03 Å), and the commonest site was right in all 30 layers, though for I on Ni(100) the lowest structure was a rebuilt one, and not the measured overlayer. It overbound H, O, Cl and I on metals by a mean 12% of the bond to the free atom (0.41 eV in 14 cases, against a mark of 8%), and by 28% in the four with a halogen. On those 14, rev-vdW-DF2 erred by 12% and RPBE by 5%. They take the lowest calculated coverage, which can be below the measured one. In r²SCAN+rVV10, eight changes of a work function, ionisation energy or electron affinity were off by a mean 38% (0.51 eV, against a mark of 25%), and 11 of 12 measured signs were right. The largest error was 87% (2.6 eV), for O on diamond, where the search found a rebuilt layer that the real surface needn't have. No binding energy was checked on a semiconductor. Against nine measured enthalpies of reactions among main-group gases, the bare electronic energies were off by a mean 2% (0.16 eV) in r²SCAN+rVV10, 8% in RPBE, 5% in rev-vdW-DF2 and 2% in HSE06. Against four of tungsten's fluorides, which also lack spin–orbit coupling, r²SCAN+rVV10 overbound by a mean 7% (0.9 eV). Removal energies haven't been checked against measurements, and aren't etch rates. They can jump by several eV between coverages, with how well the hole heals. Of about 1,600 whose remaining atoms another calculation also reached, a fifth were over 10% lower with the rest in its lowest known form. RPBE's removal energies can be far below the others'. In one test each on Si, TiN and HfO₂, relaxing the slabs in RPBE at its own volume raised them by 1, 5 and 19% (up to 0.65 eV), which closed under a fifth of that difference. A second search, twice as hard and from another seed, ended over 0.05 eV a cell above or below the first in 3 of 78 plain overlayers, and in 33 of 76 rebuilt layers. Those 33 differed by a median 3% of the mean reaction energy (0.04 eV), and four by over 10%. On the same structures and one k-point, VASP differed from our DFT code by a mean 0.7% in both 173 reaction energies (0.01 eV) and 100 removal energies (0.03 eV). Lower structures can still have been missed. A rebuilt layer's shift of levels depends on the structure that its search ended in, which all the methods share. In 76 such layers a second search moved it by a mean 22% (0.24 eV) in r²SCAN+rVV10, and by up to 2 eV, with a change of sign. It moved 78 plain overlayers' shifts by a mean 4%, and seven of those by 0.05 to 0.5 eV.", "lowest_structure_in_r²SCAN+rVV10": "Back bonds broken in the cell: 24. Added atoms that lie beneath a neighbour: 2. Atoms other than H, N, O, S and halogens that lie over 1.2 Å from the starting places that they best match: 6 C (up to 3.1 Å) and 6 Si (up to 2.4 Å; 4 lifted by over 1.5 Å, and at most 1.7). With so many moved, another matching of the atoms could give far fewer broken and new bonds. New bonds among the surface's own atoms: 2 C–Si and 10 C–C.", "reaction_energies_eV (negative is downhill)": [{"reaction": "1/2 O₂(g) → O(surface)", "mean_from_the_starting_surface": {"r²SCAN+rVV10": -3.98, "RPBE": -3.39, "rev-vdW-DF2": -3.85, "HSE06": -3.8}, "methods_on_its_sign": "they agree", "mean_from_8_to_16_in_the_cell": {"r²SCAN+rVV10": -3.54, "RPBE": -2.92, "rev-vdW-DF2": -3.41, "HSE06": -3.33}}, {"reaction": "O(g) → O(surface)", "mean_from_the_starting_surface": {"r²SCAN+rVV10": -6.81, "RPBE": -6.28, "rev-vdW-DF2": -6.93, "HSE06": -6.51}, "methods_on_its_sign": "they agree"}, {"reaction": "H₂O(g) → O(surface) + H₂(g)", "mean_from_the_starting_surface": {"r²SCAN+rVV10": -1.5, "RPBE": -1.03, "rev-vdW-DF2": -1.42, "HSE06": -1.18}, "methods_on_its_sign": "they agree"}], "taking_off_an_atom": {"about": "The energy to take one atom of the surface into the gas, alone or with ligands from within 5 Å. PET-MAD-S ranked up to 12 unlike atoms that have enough within that reach, mostly with only their own and the nearest others, and DFT relaxed what the easiest of those left behind. That had no further search, so each value is an upper bound on its reaction's energy in this cell. A lone atom was taken from a modified site. Bonds and moves are net changes, since a like atom can drop into the hole. Only these products were tried.", "from_this_surface": [{"leaves_as": "Si(g)", "its_unpaired_electrons_in_r²SCAN+rVV10": 2, "energy_eV": {"r²SCAN+rVV10": 7.49, "RPBE": 6.18, "rev-vdW-DF2": 7.05, "HSE06": 7.08}, "methods_on_the_sign": "they agree", "bonds_cut": {"C–Si": 2, "Si–O": 2}, "net_bonds_gained_by_the_rest": {"C–O": 2}, "atoms_tried": 6, "largest_move_of_the_rest_Å": 1.55}, {"leaves_as": "SiO(g)", "its_unpaired_electrons_in_r²SCAN+rVV10": 0, "energy_eV": {"r²SCAN+rVV10": 7.01, "RPBE": 5.51, "rev-vdW-DF2": 6.48, "HSE06": 6.71}, "methods_on_the_sign": "they agree", "bonds_cut": {"C–Si": 2, "Si–O": 2}, "net_bonds_gained_by_the_rest": {"Si–O": 1, "C–O": 1}, "its_ligands": "It had 1 of its 1 ligand already.", "atoms_tried": 6, "largest_move_of_the_rest_Å": 1.21}, {"leaves_as": "CO₂(g)", "its_unpaired_electrons_in_r²SCAN+rVV10": 0, "energy_eV": {"r²SCAN+rVV10": 4.3, "RPBE": 2.83, "rev-vdW-DF2": 3.88, "HSE06": 3.75}, "methods_on_the_sign": "they agree", "bonds_cut": {"C–C": 2, "C–Si": 1, "Si–O": 4}, "net_bonds_gained_by_the_rest": {"Si–Si": 1, "C–Si": 3}, "its_ligands": "It had none of its 2 ligands, and took 2 from other atoms.", "atoms_tried": 4, "largest_move_of_the_rest_Å": 1.17}], "from_the_starting_surface": [{"leaves_as": "Si(g)", "its_unpaired_electrons_in_r²SCAN+rVV10": 2, "energy_eV": {"r²SCAN+rVV10": 7.31, "RPBE": 6.17, "rev-vdW-DF2": 6.78, "HSE06": 7.17}, "methods_on_the_sign": "they agree", "bonds_cut": {"C–Si": 3}, "net_bonds_gained_by_the_rest": {"C–C": 2, "C–Si": -2}, "atoms_tried": 3, "largest_move_of_the_rest_Å": 2.42, "with_the_rest_in_its_lowest_known_form": {"about": "Another calculation reached a lower structure of the remaining atoms, by taking SiS off the surface with added S (1 in the cell). Getting there from this one may take several hops, which weren't calculated.", "energy_eV": {"r²SCAN+rVV10": 7.08, "RPBE": 5.91, "rev-vdW-DF2": 6.54, "HSE06": 6.98}}}]}, "the_modified_layer": {"about": "All in r²SCAN+rVV10, as means over each group. For the surface's own atoms, two numbers are the values before and after the modification. Bonds are judged by distance. A back bond joins two of the starting surface's atoms, other than H and terminal groups, and counts as broken once it's 25% longer or another atom has gone into it. ICOHP (more negative for a stronger covalent bond, and not a bond energy) and the bond order ICOBI come from our DFT code's own, still provisional projection, and compare only between bonds of the same elements. Bader's charges are left out where their basins are in doubt. Löwdin's depend on the projection, and show only trends.", "added_atoms": [{"atoms": "12 O, bonded to 2 Si", "height_over_those_Å": 0.58, "Bader_charge_e": -1.67, "Löwdin_charge_e": -0.79, "O–Si": {"length_Å": 1.645, "range_Å": [1.62, 1.69], "ICOHP_eV": -8.76, "ICOBI": 0.77}}, {"atoms": "2 O, bonded to 2 Si, with at least one of those over 0.6 Å above it", "height_over_those_Å": -0.08, "Bader_charge_e": -1.7, "Löwdin_charge_e": -0.83, "O–Si": {"length_Å": 1.636, "ICOHP_eV": -8.73, "ICOBI": 0.72}}, {"atoms": "2 O, bonded to 1 C and 1 Si", "height_over_those_Å": 0.64, "Bader_charge_e": -1.39, "Löwdin_charge_e": -0.47, "O–Si": {"length_Å": 1.693, "ICOHP_eV": -7.93, "ICOBI": 0.67}, "O–C": {"length_Å": 1.349, "ICOHP_eV": -14.54, "ICOBI": 1.1}}], "lowest_and_highest_added_atom_over_the_starting_top_Å": [-0.25, 2.12], "mean_distance_to_the_nearest_like_added_atom_Å": {"O": 2.57}, "the_surface's_atoms": [{"atoms": "2 C, bonded to 1 O of the added atoms", "rise_Å": -0.09, "Bader_charge_e": [-2.78, 0.59], "change_of_Löwdin_charge_e": 1.39, "back_bonds_an_atom": {"before": 3.0, "kept": 0.0, "broken": 3.0, "new": {"C": 2.0}}}, {"atoms": "6 Si, bonded to 1 O of the added atoms", "rise_Å": -0.01, "Bader_charge_e": [2.91, 2.99], "change_of_Löwdin_charge_e": 0.18, "back_bonds_an_atom": {"before": 4.0, "kept": 3.0, "broken": 1.0}, "kept_back_bonds": {"to": "C", "length_Å": [1.887, 1.9], "ICOHP_eV": [-7.04, -7.02], "ICOBI": [0.796, 0.796]}}, {"atoms": "2 Si, bonded to 2 O of the added atoms", "rise_Å": 0.48, "Bader_charge_e": [2.74, 3.08], "change_of_Löwdin_charge_e": 0.37, "back_bonds_an_atom": {"before": 3.0, "kept": 2.0, "broken": 1.0}, "kept_back_bonds": {"to": "C", "length_Å": [1.796, 1.942], "ICOHP_eV": [-8.43, -6.3], "ICOBI": [1.054, 0.73]}}, {"atoms": "2 Si, bonded to 3 O of the added atoms", "rise_Å": 0.39, "Bader_charge_e": [2.76, 3.2], "change_of_Löwdin_charge_e": 0.47, "back_bonds_an_atom": {"before": 3.0, "kept": 0.0, "broken": 3.0, "new": {"C": 1.0}}}, {"atoms": "2 lifted Si, bonded to 3 O of the added atoms", "rise_Å": 1.66, "Bader_charge_e": [2.76, 3.23], "change_of_Löwdin_charge_e": 0.5, "back_bonds_an_atom": {"before": 3.0, "kept": 1.0, "broken": 2.0}, "kept_back_bonds": {"to": "C", "length_Å": [1.772, 1.84], "ICOHP_eV": [-8.88, -7.35], "ICOBI": [1.057, 0.759]}}, {"atoms": "2 lifted Si, bonded to 4 O of the added atoms", "rise_Å": 1.72, "Bader_charge_e": [2.74, 3.35], "change_of_Löwdin_charge_e": 0.71, "back_bonds_an_atom": {"before": 3.0, "kept": 0.0, "broken": 3.0}}], "broken_back_bonds_in_the_cell": 24}, "levels_eV": {"about": "The edges are the highest filled and lowest empty levels on the mesh, from the vacuum over the top face. The whole slab's are often states of its untreated back, so the upper half's take only levels with a third or more of their weight above about the starting slab's middle, and can jump by 1 eV or more as a level crosses that share. They are a thin slab's, which may be surface states, and aren't the bulk's ionisation energy or electron affinity.", "edges": {"r²SCAN+rVV10": {"before": {"whole_slab": [-5.64, -4.63], "upper_half": [-5.64, -4.63]}, "after": {"whole_slab": [-5.78, -5.29], "upper_half": [-5.78, -3.94]}}, "HSE06": {"before": {"whole_slab": [-5.95, -4.39], "upper_half": [-5.95, -4.39]}, "after": {"whole_slab": [-6.28, -5.21], "upper_half": [-6.28, -3.78]}}}, "rise_of_the_vacuum_level_over_the_held_atoms'_potential": {"r²SCAN+rVV10": 0.82, "RPBE": 0.76, "rev-vdW-DF2": 0.78, "HSE06": 0.98}}, "other_structures": {"others_that_r²SCAN+rVV10_relaxed_to_within_0.01_to_0.2_eV_a_cell": 0}, "structure": {"about": "Relaxed in r²SCAN+rVV10, in Cartesian Å, and without its 64 deepest atoms.", "cell": [[10.652, 0.0, 0.0], [0.0, 10.068, 0.0], [0.0, 0.0, 29.0]], "added": ["O 3.38 5.52 13.41", "O 8.70 5.52 13.41", "O 0.65 5.05 13.37", "O 5.97 5.05 13.37", "O 7.14 7.48 12.75", "O 1.81 7.48 12.75", "O 3.68 3.11 12.71", "O 9.01 3.11 12.71", "O 1.21 9.95 11.96", "O 6.53 9.95 11.96", "O 2.10 5.51 11.15", "O 7.43 5.51 11.15", "O 10.57 7.92 11.09", "O 5.24 7.92 11.09", "O 3.43 0.87 11.04", "O 8.75 0.87 11.04"], "others": ["Si 7.26 5.85 12.74", "Si 1.94 5.85 12.74", "Si 9.84 4.58 12.72", "Si 4.51 4.58 12.72", "C 6.27 2.24 11.74", "C 0.94 2.24 11.74", "Si 2.85 2.37 11.49", "Si 8.17 2.37 11.49", "Si 6.76 8.35 11.44", "Si 1.43 8.35 11.44", "C 6.16 0.93 11.20", "C 0.83 0.93 11.20", "C 4.97 4.53 10.94", "C 10.29 4.53 10.94", "C 5.60 3.31 10.82", "C 0.27 3.31 10.82", "C 2.62 8.27 9.91", "C 7.95 8.27 9.91", "Si 4.37 7.42 9.82", "Si 9.70 7.42 9.82", "C 4.49 5.46 9.77", "C 9.82 5.46 9.77", "Si 2.70 4.95 9.73", "Si 8.02 4.95 9.73", "Si 2.74 0.10 9.72", "Si 8.07 0.10 9.72", "C 6.24 0.73 9.70", "C 0.91 0.73 9.70", "C 2.72 3.12 9.69", "C 8.05 3.12 9.69", "Si 6.31 2.58 9.37", "Si 0.98 2.58 9.37", "Si 1.75 7.57 8.29", "Si 7.08 7.57 8.29", "C 10.59 8.13 8.26", "C 5.27 8.13 8.26", "Si 10.64 10.03 8.24", "Si 5.31 10.03 8.24", "C 1.81 5.67 8.24", "C 7.13 5.67 8.24", "C 3.58 0.63 8.17", "C 8.90 0.63 8.17", "Si 3.61 2.52 8.17", "Si 8.94 2.52 8.17", "Si 0.03 5.03 8.15", "Si 5.36 5.03 8.15", "C 0.01 3.18 7.97", "C 5.34 3.18 7.97"]}, "second_search": {"method": "A random sample of series was searched again, twice as hard and from another seed, with the same DFT. The rest of this record is the first search's.", "lowest_structure_in_r²SCAN+rVV10": "Back bonds broken in the cell: 20. Added atoms that lie beneath a neighbour: 2. Atoms other than H, N, O, S and halogens that lie over 1.2 Å from the starting places that they best match: 6 C (up to 6.0 Å; 2 lifted by over 1.5 Å, and at most 2.4) and 2 Si (up to 3.8 Å; 2 lifted by over 1.5 Å, and at most 1.6). With so many moved, another matching of the atoms could give far fewer broken and new bonds. New bonds among the surface's own atoms: 6 C–C and 2 C–Si.", "mean_energy_of 1/2 O₂(g) → O(surface), eV": {"r²SCAN+rVV10": -3.97, "RPBE": -3.44, "rev-vdW-DF2": -3.84}, "rise_of_the_vacuum_level_eV": {"r²SCAN+rVV10": 2.11, "RPBE": 2.04, "rev-vdW-DF2": 2.04}}, "run_times": ["r²SCAN+rVV10 relaxation of the starting surface in our DFT code, with other functionals' single points (112 atoms): 855 s on 16 vCPUs (Intel Xeon).", "r²SCAN+rVV10 relaxations of a gas in our DFT code, with other functionals' single points, 7 runs (1 to 3 atoms): 29 to 800 s each on 8 vCPUs (AMD EPYC).", "relaxations with the treatment undone, on the learned potential PET-MAD-S (1.6): 39 s on 16 vCPUs (AMD EPYC 9755).", "r²SCAN+rVV10 relaxations of the surfaces that products leave behind, in our DFT code, with other functionals' single points, 2 runs (111 to 126 atoms): 4,092 to 6,117 s each on 16 vCPUs (AMD EPYC, Intel Xeon).", "HSE06 single points in our DFT code, from r²SCAN+rVV10's states, 2 runs (112 to 125 atoms): 55 to 120 s each on one H100.", "basin hopping on the learned potentials PET-MAD-XS and PET-MAD-S (1.6), 6 runs (128 atoms): 3,617 to 10,031 s each on 16 vCPUs (AMD EPYC).", "random changes to structures, with no calculation, 2 runs: 10 to 15 s each on 4 vCPUs (AMD EPYC).", "relaxations with a learned potential, and not DFT, 4 runs (128 atoms): 1 to 39 s each on one shared H100.", "r²SCAN+rVV10 relaxations of a coverage's candidates in our DFT code, with other functionals' single points, 3 runs (128 atoms): 1,934 to 3,160 s each on 16 vCPUs (AMD EPYC 9755, Intel Xeon)."]}